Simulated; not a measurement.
{"formula": "Ba2MgWO6", "space_group": "Fm-3m", "property": "the electronic and static permittivities, Born charges and optical vibrations at Γ", "method": {"name": "the dielectric response, starting from the crystal as relaxed in r²SCANh", "program": "our DFT code", "run_in": "r²SCANh", "as_run": ["Our DFT code calculated the response to a field and the vibrations at Γ by perturbation theory in r²SCANh, for the relaxed crystal."], "by_quantity": ["birefringence: r²SCANh, of the electrons alone, at long wavelengths; in size", "refractive index: r²SCANh, of the electrons alone, at long wavelengths"], "in_general": "Perturbation theory gives the electronic permittivity and, except in most magnets, the Born charges. Where it can't take the ground state's functional, another stands in. Harmonic vibrations give the ions' part. Against measurements, r²SCAN's electronic permittivity was typically 5% off (HSE06's 2%), at worst 31% high or 66% low, and the top frequency 3%. Across 120 crystals, r²SCAN's static permittivity was typically 4% off below 20, and 21% above. Our DFT code gives the electrons' response and force constants. A repeat uses VASP. Our own scripts take slopes where runs give only forces or Berry phases, impose symmetry and sum rules, find the modes, and apply Gonze and Lee's formulas."}, "notes": ["Our DFT code calculated the response to a field and the vibrations at Γ by perturbation theory in r²SCANh, for the relaxed crystal."], "values": {"electronic_permittivity": 4.06, "static_permittivity": 20.4, "refractive_index": 2.016, "birefringence": 0, "lowest_optical_vibration_at_Γ_in_cm⁻¹": 124, "highest_vibration_at_Γ_without_the_longitudinal_shift_in_cm⁻¹": 827, "highest_vibration_at_Γ_with_the_longitudinal_shift_in_cm⁻¹": 827}, "structure": {"cell": {"a": 8.095}, "sites": [["Ba", "8c", 0.25, 0.25, 0.25], ["Mg", "4a", 0, 0, 0], ["W", "4b", 0.5, 0.5, 0.5], ["O", "24e", 0.2623, 0, 0]], "relaxed_in": "r²SCANh", "starting_structure": "a measured one from the Crystallography Open Database"}, "notes_on_the_results": {"notes": ["Electronic permittivity ε∞, with the ions held: 4.06. Well below the gap and above the vibrations, the mean gives a refractive index of 2.016.", "Born charges in e, as means over directions: Ba +2.77, Mg +2.86, W +6.62, O −2.50 (principal values −3.69, −1.91 and −1.91).", "Static permittivity, with the ions free and the cell held: 20.4. Of the 16.4 that the ions add to the mean, 9.04 comes from the vibration at 285 cm⁻¹ (kinetic energy 54% Mg and 39% O) and 5.64 from that at 139 cm⁻¹ (52% Ba, 29% W and 17% O). The polar vibrations' mean frequency, weighted by what each adds and taken over inverse squares, is 199 cm⁻¹.", "Optical vibrations at Γ, without the longitudinal shift, in cm⁻¹: 124 (×3), 139* (×3), 149 (×3), 275 (×3), 285* (×3), 330* (×3), 448 (×3), 562 (×2), 598* (×3), 827. Those marked * are infrared-active. The lowest one's kinetic energy is 100% Ba, and the highest one's 100% O. With the field that a long polar wave brings, the polar vibrations reach 714 cm⁻¹ at most, so the highest frequency is still the 827 of one that isn't polar."]}, "run_times": {"this_calculation": ["Our DFT code, r²SCANh DFPT Γ-point phonons with their ground state (10 atoms, 4×4×4 k-mesh): 4.0 min on 16 vCPUs (AMD EPYC).", "Our DFT code, r²SCANh single point (10 atoms, 16 k-points): 10 s on 16 vCPUs (AMD EPYC).", "Our DFT code, r²SCANh DFPT permittivity and Born charges with their ground state, 2 runs (10 atoms): 14 s (16 k-points) and 32 s (4×4×4 k-mesh) on 16 vCPUs (AMD EPYC).", "Together these used 79 vCPU-minutes."]}}